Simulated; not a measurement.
{"formula": "PbIBr2", "space_group": "C2/m", "property": "refractive index and optical absorption", "method": {"name": "r²SCAN+rVV10 by independent particles, moved to HSE06's gap, without excitons, local fields, phonons or spin–orbit coupling", "program": "dft", "known_error": "In our tests on 54 crystals with direct gaps over 1.2 eV, it missed the refractive index measured below the gap by 3% on average, while Abbe numbers were about a quarter too high, and absorption near the edge was often only half the measured."}, "notes": ["Local fields would lower the index and the absorption most for light polarised perpendicular to its layers. In our tests on four layered semiconductors, that index less the one within the layers was 0.2 to 0.6 too high, so a large birefringence may be half the real one, and a small one many times too small or of the wrong sign. If p, d or f levels of Pb and I form a band edge, spin–orbit coupling mixes them, which can brighten a weak or forbidden transition, though not one that parity forbids, and can shrink the spread between polarisations.", "The onsets share the error of HSE06's gap. In our tests on 56 compounds of Tl, Pb or Bi, HSE06 without spin–orbit coupling missed the measured gap by 0.5 eV on average, and was usually too wide.", "If this is a halide perovskite, its gap with the coupling is far too narrow: in our tests by 0.5 eV with germanium, and in static cubic cells by 1.1 to 2.1 with tin and 1.5 with lead.", "Coordinates of k are in the reciprocal axes of the conventional cell.", "The remaining notes are on the crystal's structure and ground state.", "The gap of a halide in r²SCAN+rVV10 is typically 25 to 35% too narrow, by our tests.", "With spin–orbit coupling a gap in r²SCAN+rVV10 is usually too narrow, so it needn't be nearer the real one than the gap without."], "caution": "Some of these results are doubtful; see the notes after them.", "structure": {"cell": {"a": 20.1, "b": 4.448, "c": 8.098, "beta": 117.97}, "sites": [["Pb", "4i", 0.2262, 0, 0.233], ["I", "4i", 0.0402, 0, 0.9034], ["Br", "4i", 0.1737, 0, 0.7835], ["Br", "4i", 0.3413, 0, 0.6326]], "relaxed_in": "r²SCAN+rVV10", "starting_structure": "a calculated one from the Alexandria database"}, "values": {"refractive_index_at_long_wavelengths": 2.2, "electronic_permittivity": 4.83, "refractive_index_at_589_nm": 2.36, "refractive_index_at_589_nm_by_polarisation": {"along b": 2.09, "at 47° from c": 2.12, "at 19° from a": 2.8}, "birefringence_at_long_wavelengths": 0.506, "birefringence_at_589_nm": 0.711, "abbe_number": null, "onset_of_direct_absorption_at_1_per_μm_eV": 2.92, "onset_above_band_gap_eV": 0.35, "onset_of_direct_absorption_at_10_per_μm_eV": 2.99, "direct_absorption_at_589_nm_per_μm": 0, "efficiency_of_an_ideal_solar_cell_0.5_μm_thick_by_direct_absorption_percent": 5.3}, "ground_state": {"method": "r²SCAN+rVV10", "program": "dft", "energy_above_hull_meV_per_atom": 49, "magnetic_order": "none"}, "notes_on_the_results": {"notes": ["Every transition is moved up by 0.72 eV, which makes the least direct gap 2.65 eV, as in HSE06. The band gap in HSE06 is 2.58 eV, and without phonons nothing is absorbed between the two.", "The transition across r²SCAN+rVV10's least direct gap, at a point near k = (0.21, 0, 0.25), is forbidden or nearly so: its Kane energy 2|p|²/m is under 0.01 eV. The first transition at that point whose mean Kane energy is 1 eV or more lies 0.46 eV higher.", "Some polarisation reaches 1 per μm at 2.91 eV, and at 3.35 eV all of them do, a spread of 0.44 eV. The first polarisation lies at 3° from a and the last at 44° from c, 77° apart.", "Up to 10 eV, the mean ε₂, smoothed by 0.1 eV, has peaks of 2.7 at 3.1 eV, 3.3 at 3.5 eV, 7.0 at 4.1 eV and 9.5 at 6.0 eV.", "The mean index rises by 0.1751 from 656 to 486 nm, for an Abbe number of 7.8, which doesn't count, since the crystal absorbs at or near those wavelengths.", "Sunlight (AM1.5G) offers 5.3 mA/cm² above the band gap of 2.58 eV, of which a film 500 nm thick on a mirror, with no reflection at its front, absorbs 2.6 by direct transitions. With only the radiative loss of a perfect absorber with that gap, a film's efficiency would be 5.3%.", "Spin–orbit coupling, which is left out, narrows the least direct gap by 0.26 eV, and may move the onsets by as much."]}, "run_times": {"this_property": ["HSE06 single point with band energies (8 atoms, 36 k-points, bands at 7 k-points): 18 s on 16 vCPUs (AMD EPYC).", "r²SCAN+rVV10 single point with independent-particle optics (8 atoms, 60 k-points, 30-point k-mesh for the optics, 99 bands, k·p interpolation between the k-points): 52 s on 4 vCPUs (AMD EPYC).", "r²SCAN+rVV10 single point with independent-particle optics (8 atoms, 60 k-points, 1 k-point for the optics, 18 empty bands): 42 s on 4 vCPUs (AMD EPYC).", "Together these used 11 vCPU-minutes."]}}